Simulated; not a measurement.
{"formula": "Ti2VAl2", "space_group": "Amm2", "property": "magnetic ground state among collinear orders", "method": {"name": "r²SCAN", "program": "dft", "known_error": "On metals of V to Ni other than oxides and halides in our tests, it told rightly whether a magnet has a net moment or is an antiferromagnet in 82 of 96, made strong magnets' net moments 14% too large on average, and gave moments to 13 of 22 that have no magnetic order. Its competing phases and elements may have used any of our builds. Put on one zero, their energies agreed within 0.13 meV per atom in nine of ten, but about one magnetic run in fifty ended in another state."}, "notes": ["The moments are spins alone, and a site's is that within a sphere whose radius is about 0.4 of its atom's shortest bond.", "A label such as Ti1 counts that element's sites, in the structure's order.", "Plain r²SCAN's moments in the antiferromagnetic metals that we tested were about right where the measured ones are large, but 1 to 2 μB too high where those are about 2 μB or less. Plain r²SCAN also gives moments, small or large, to many metals that have no magnetic order."], "caution": "Some of these results are doubtful; see the notes after them.", "structure": {"cell": {"a": 2.68, "b": 4.346, "c": 13.415}, "sites": [["Ti", "2a", 0, 0, 0], ["Ti", "2a", 0, 0, 0.2004], ["V", "2a", 0, 0, 0.3956], ["Al", "2b", 0.5, 0, 0.5903], ["Al", "2b", 0.5, 0, 0.8095]], "relaxed_in": "r²SCAN", "starting_structure": "a calculated one from the Alexandria database"}, "values": {"magnetic_order": "antiferromagnetic", "kind_of_order_is_decided_in_this_method": true, "net_moment_μB_per_formula_unit": 0.0, "site_moments_μB": {"Ti1": [0.47, -0.47], "Ti2": [0.41, -0.41], "V": [1.37, -1.37]}, "list_of_orders": [{"order": "the ground state's order (spins opposed in none of the Ti2–V pairs at 2.62 Å, all of the Ti1–Ti1 pairs at 2.68 Å and none of the Ti1–Ti2 pairs at 2.69 Å)", "energy_meV_per_magnetic_atom": -61}, {"order": "spins opposed in all of the Ti2–V pairs at 2.62 Å, all of the Ti1–Ti1 pairs at 2.68 Å and none of the Ti1–Ti2 pairs at 2.69 Å (0.3 μB on Ti)", "energy_meV_per_magnetic_atom": -52}, {"order": "spins opposed in none of the Ti1–Ti1 pairs at 2.68 Å and all of the Ti1–Ti2 pairs at 2.69 Å (0.6 μB on Ti and no moment on V)", "energy_meV_per_magnetic_atom": -11.8}, {"order": "parallel spins (0.6 μB on Ti and 0.1 μB on V)", "energy_meV_per_magnetic_atom": 0}]}, "ground_state": {"method": "r²SCAN", "program": "dft", "energy_above_hull_meV_per_atom": 84}, "notes_on_the_results": {"notes": ["By their coarse meshes of k-points, the list's energies can be several meV off.", "Spins are opposed in all of the V–V pairs at 2.68 Å. The spins form alternating (100) layers, 2.7 Å apart.", "This is the lowest state found from 22 collinear starts. The list's distances and energies, per V, are from rougher runs with fewer k-points, on one structure close to the final one. With the two compared states relaxed and with the full k-points, this state lies 43 meV per V below parallel spins. The list leaves out further states, from −2.0 up."]}}